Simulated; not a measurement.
{"property": "XPS core-level shifts at a defect", "host": "rutile TiO₂", "formula": "TiO2", "space_group": "P4_2/mnm", "defect": "a vacancy of Ti next to an interstitial H", "symbol": "v_Ti–H_i(-3)", "charge": -3, "series": ["Core-level shifts of the host's atoms around an interstitial guest next to a vacancy of Ti in rutile TiO₂"], "method": "Every value is calculated by DFT, and not measured, in the plane-wave PAW program VASP 6.6.1. The cell has 144 sites, on a lattice from r²SCAN in our DFT code, with one mean-value k-point, a cutoff of 410 eV and the PAW files H, O and Ti_sv. The start is the lowest state of this charge in an earlier search of many sites, shapes and spins, in r²SCAN and HSE06. Its relaxation is in the meta-GGA r²SCAN, as a closed shell. That state's bonds, charges and core levels are used to choose at most three atoms, within 5.5 Å of the defect. On that structure, r²SCAN, the screened hybrid HSE06 and the GGA PBEsol give each one's binding energy as the difference of two total energies (ΔSCF), without and with a whole core hole. Its electron leaves the cell, the valence electrons relax, and the atoms and the other core electrons are held. The hole has no spin, and there is no spin–orbit coupling. Such an energy holds a constant of the PAW file, so only its shift is given, from a reference in the same supercell. Our own code aligns each cell with the perfect one by its far atoms' core levels, and takes out the potential of a charged defect's images, as Kumagai and Oba's point charges (Phys. Rev. B 89, 195205) in the crystal's calculated static permittivity. Bader charges are from critic2, with the smooth valence density summed in the whole density's basins, so they can differ from all-electron ones. The warm-ups start from neutral atoms' density, which in a charged cell draws a harmless warning from VASP's mixer (BRMIX).", "definitions": "A positive shift is to a higher binding energy. It's that between two peaks of one sample, with one Fermi level, in the limit of few defects. A defect that moves the Fermi level also moves all the peaks together, which isn't counted. A charged defect's own potential is counted, with no screening by free carriers or by a nearby defect of the other sign. The initial-state part is from the Kohn–Sham core level in the ground state, and the screening part is the rest, which is negative where the electrons screen the hole better than at the reference. The final state is the one that an SCF with a closed shell reached, and there are no satellites, widths or intensities. Few atoms lie beside a dilute defect, so a shift doesn't show that its peak could be seen. A small v is a vacancy.", "lab_check": "This method missed its lab check, whose mark was a mean miss of 25%. On 36 shifts of a host's atom with one or two known bonds changed, r²SCAN's mean miss was 0.63 eV, or 56% of the measured shifts' mean size (59% in HSE06 and 52% in PBEsol). Of the 34 that were measured at 0.3 eV or more, it gave 33 the right sign and 1 almost no shift, but it gave the smaller shift of Si–H in silicon the wrong sign. All are lines of O, C, Si, Ge or As, so no metal's line was checked, and none was measured at a lone defect in a bulk crystal. They are of the same bond at a surface, at an interface or in a film, where its strain, screening and charge differ. Our shift was too large in 13 of the 14 where our defect was charged (mostly O–H), and too small in 15 of the 22 where it was neutral. On 6 shifts between two forms of a guest, mostly in heavily doped or implanted samples, r²SCAN's mean miss was 2.55 eV (89%), with every sign right. Most of that miss is from two shifts in SiO₂ between forms of opposite charge, which it made about 2.5 times too large.", "known_error": "In our tests in r²SCAN, a cell about twice as large moved 35 shifts at 16 charged defects by a mean 0.02 eV (1.5% of their mean size) and at most 0.08, and 12 shifts at 6 neutral ones by a mean 0.04 eV (6%) and at most 0.15, at a deep defect in silicon. A cutoff of 600 eV with harder PAW files for the light elements moved 20 shifts by a mean 0.01 eV (0.7%). Like atoms' core levels in the perfect cells differ by up to 0.04 eV, and mostly by under 0.01, so a shift of under 0.1 eV means little. Searching 61 defects again, with three times the random moves, found a lower state at 7 of their 183 stable charges (4%).", "notes": ["H has no core level."], "lines": [{"line": "O 1s", "atom": "O2", "which": "an O that is bonded to H, and is on or near a site of its own, 1.0 Å from the nearest part of the defect", "neighbours_in_r²SCAN": "1 H at 0.98 Å and 2 Ti at 1.97 to 2.01 Å", "Bader_charge_in_r²SCAN_e": -1.27, "against": "the line of O in the perfect crystal", "shift_eV": {"r²SCAN": 1.09, "HSE06": 1.06, "PBEsol": 0.99}, "agreement_between_methods": "The three methods agree on the sign. They span 0.10 eV, or 10% of their mean size.", "parts_in_r²SCAN_eV": {"initial_state": 0.17, "screening": 0.92}, "alignment_and_images_included_in_r²SCAN_eV": -0.1, "reference_sites_in_r²SCAN": [{"neighbours": "3 Ti at 1.95 to 1.98 Å", "Bader_charge_e": -1.17}]}, {"line": "Ti 2p", "atom": "Ti12", "which": "of the Ti at and around the defect, the one with the largest initial-state shift, which is on or near a site of its own, 2.8 Å from the nearest part of the defect", "neighbours_in_r²SCAN": "6 O at 1.81 to 2.11 Å", "Bader_charge_in_r²SCAN_e": 2.31, "against": "the line of Ti in the perfect crystal", "shift_eV": {"r²SCAN": -0.42, "HSE06": -0.53, "PBEsol": -0.36}, "agreement_between_methods": "The three methods agree on the sign. They span 0.17 eV, or 39% of their mean size.", "parts_in_r²SCAN_eV": {"initial_state": -0.53, "screening": 0.11}, "alignment_and_images_included_in_r²SCAN_eV": -0.1, "reference_sites_in_r²SCAN": [{"neighbours": "6 O at 1.95 to 1.98 Å", "Bader_charge_e": 2.34}]}, {"line": "O 1s", "atom": "O6", "which": "of the O at and around the defect, the one with the largest initial-state shift, which is on or near a site of its own, 2.1 Å from the nearest part of the defect", "neighbours_in_r²SCAN": "2 Ti at 1.80 to 1.81 Å", "Bader_charge_in_r²SCAN_e": -1.03, "against": "the line of O in the perfect crystal", "shift_eV": {"r²SCAN": -0.41, "HSE06": -0.5, "PBEsol": -0.35}, "agreement_between_methods": "The three methods agree on the sign. They span 0.15 eV, or 36% of their mean size.", "parts_in_r²SCAN_eV": {"initial_state": -0.33, "screening": -0.08}, "alignment_and_images_included_in_r²SCAN_eV": -0.1, "reference_sites_in_r²SCAN": [{"neighbours": "3 Ti at 1.95 to 1.98 Å", "Bader_charge_e": -1.17}]}], "structure_in_r²SCAN": {"shape": "One H lies between the sites, with 1 O at 0.98 Å. A 6-fold site of Ti is empty, 1.11 Å from the H.", "largest_force_eV_per_Å": 0.03, "triplet_above_the_closed_shell_at_this_structure_and_k_point_eV": 2.37, "nearest_and_most_shifted_atoms": {"columns": "atom, x, y and z (Å from the defect's middle), Bader charge (e), and initial-state shift (eV; O 1s and Ti 2p) from its own site in the perfect crystal, or for one of the defect's own atoms from its reference", "rows": ["H1 -0.336 -0.318 0.302 +0.68 –", "O2 -0.603 -0.616 1.194 -1.27 +0.17", "O3 -1.115 1.762 -0.300 -1.02 -0.12", "O4 1.782 -1.133 -0.301 -1.02 -0.12", "O5 -0.634 -0.651 -1.884 -1.06 -0.32", "O6 1.304 1.285 -1.922 -1.03 -0.33", "O7 1.304 1.287 1.338 -1.03 -0.24", "Ti8 0.397 0.377 2.571 +2.32 -0.31", "Ti9 -2.023 -2.044 1.178 +2.32 -0.07", "O10 -2.872 -1.089 -0.294 -1.18 +0.06", "O11 -1.072 -2.892 -0.294 -1.18 +0.06", "Ti12 0.330 0.311 -3.094 +2.31 -0.53", "Ti13 -1.914 -1.932 -1.764 +2.31 -0.29", "O14 -1.065 1.718 2.660 -1.18 -0.03", "O15 1.734 -1.084 2.660 -1.18 -0.02", "Ti16 -1.911 2.581 1.124 +2.30 -0.27", "Ti17 2.570 2.552 -1.766 +2.30 -0.34", "Ti18 -1.920 2.566 -1.725 +2.30 -0.28", "Ti19 2.584 -1.939 -1.726 +2.30 -0.28"]}, "primitive_cell_Å": ["0.0000 0.0000 2.9532", "4.5962 0.0000 0.0000", "0.0000 4.5962 0.0000"], "supercell_matrix": [[3, 0, 2], [-3, 2, 0], [-3, 0, 2]], "nearest_image_Å": 12.8}, "run_times": ["r²SCAN relaxation in VASP, with core levels and a triplet's single point (144 atoms): 1,443 s on 16 vCPUs (Intel Xeon).", "r²SCAN relaxation of the perfect cell in VASP, with core levels and Bader charges (144 atoms): 364 s on 16 vCPUs (AMD EPYC).", "r²SCAN single point in VASP, and its Bader charges in critic2, 2 runs (144 atoms): 256 to 301 s each on 16 vCPUs (AMD EPYC).", "r²SCAN single points without a core hole and with each, in VASP, from a semilocal warm-up, 3 runs (144 atoms): 408 to 1,390 s each on 16 vCPUs (AMD EPYC, Intel Xeon).", "HSE06 single point without a core hole, in VASP, from a semilocal warm-up, 2 runs (144 atoms): 1,657 to 1,984 s each on 16 vCPUs (AMD EPYC).", "HSE06 single point with a core hole, in VASP, from a semilocal warm-up, 5 runs (144 atoms): 1,851 to 3,655 s each on 16 vCPUs (AMD EPYC).", "PBEsol single points without a core hole and with each, in VASP, from a semilocal warm-up, 3 runs (144 atoms): 265 to 583 s each on 16 vCPUs (AMD EPYC).", "PBEsol single point without a core hole, in VASP, from a semilocal warm-up (144 atoms): 177 s on 16 vCPUs (AMD EPYC)."]}